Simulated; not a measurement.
{"formula": "C12H11N3O4", "space_group": "P2_1", "property": "relaxed structure and formation energy", "method": {"name": "r²SCAN+rVV10", "program": "dft", "known_error": "On molecular and organic crystals with hydrogen in our tests, none with a Hubbard U, it put 14 formation energies 0.1 eV per atom below their measured enthalpies, and made volumes 5% too small, on average. Its competing phases and elements may have used any of our builds. Put on one zero, their energies agreed within 0.13 meV per atom in nine of ten, but about one magnetic run in fifty ended in another state."}, "notes": ["The hull is built from a list of measured and predicted phases of these elements, in the same method. Most of those were relaxed by a learned potential and then loosely by DFT, which in a few left the potential's cell as it was.", "The formation energy leaves out zero-point energy, which matters with so much hydrogen, and in our tests those of compounds rich in N–H bonds lay 0.06 to 0.19 eV per atom below their measured enthalpies.", "The cohesive energy is relative to free atoms, and not to free molecules.", "An organic compound can lie far above the hull and still keep, since its bonds change only over high barriers.", "The groups are judged by their atoms' distances, and leave out bonds to metals.", "A label such as C1 counts that element's sites, in the structure's order.", "The formation energy is relative to graphite, H₂ molecules, O₂ molecules and N₂ molecules.", "Our list of phases has no other structure of this formula, so none was compared."], "caution": "Some of these results are doubtful; see the notes after them.", "values": {"formation_energy_eV_per_atom": -0.219, "energy_above_hull_meV_per_atom": 291, "cohesive_energy_eV_per_atom": 5.02, "band_gap_eV": 1.92, "gap_is_direct": false, "least_direct_gap_eV": 1.93, "density_g_per_cm3": 1.55, "volume_Å3_per_atom": 9.35, "magnetic_order": "none", "covalent_groups_of_non_metals_per_formula_unit": {"C7H4NO4": 1, "C5H7N2": 1}, "dimensions_of_bonding": 0, "is_polar": true, "nearest_neighbours_Å": {"H–N": 1.02, "C–H": 1.08, "O–N": 1.23, "C–O": 1.26, "C–N": 1.33, "C–C": 1.37}, "neighbours": {"C1": "2 C at 1.39 Å and 1 N at 1.46 Å", "C2, C3, C4, C5, C7, C9 and C10": "1 H at 1.08 Å and 2 C at 1.37 to 1.41 Å (C–C–C 118 to 121°)", "C6": "3 C (2 at 1.40 and 1 at 1.51 Å)", "C8": "2 O at 1.26 Å (125° apart) and 1 C at 1.51 Å", "C11": "2 N at 1.33 and 1.36 Å and 1 C at 1.41 Å", "C12": "1 H at 1.08 Å, 1 N at 1.35 Å and 1 C at 1.37 Å (N–C–C 121°)", "H1, H2, H3, H4, H5, H6, H7 and H9": "1 C at 1.08 Å", "H8 and H11": "1 N at 1.02 to 1.03 Å, facing 1 O at 1.76 to 1.78 Å (N–H···O 168 to 177°)", "H10": "1 N at 1.06 Å, facing 1 O at 1.62 Å (N–H···O 175°)", "O1 and O2": "1 N at 1.23 Å", "O3 and O4": "1 C at 1.26 Å", "N1": "2 O at 1.23 Å (123° apart) and 1 C at 1.46 Å", "N2": "2 H at 1.02 and 1.03 Å (122° apart) and 1 C at 1.33 Å", "N3": "1 H at 1.06 Å and 2 C at 1.35 and 1.36 Å (C–N–C 123°)"}, "lowest_mixture_of_other_formulas": [{"formula": "NH4CH2O2N", "space_group": "Ibam", "share_of_atoms": 0.367, "formation_energy_eV_per_atom": -0.731, "structure_is_from": "the Materials Project"}, {"formula": "C", "share_of_atoms": 0.35}, {"formula": "(NH4)2CO3·H2O", "space_group": "Pnma", "share_of_atoms": 0.283, "formation_energy_eV_per_atom": -0.855, "structure_is_from": "OQMD"}], "energy_above_that_mixture_meV_per_atom": 291}, "structure": {"cell": {"a": 7.603, "b": 6.789, "c": 11.013, "beta": 99.39}, "sites": [["C", "2a", 0.0579, 0, 0.2546], ["C", "2a", 0.0943, 0.8766, 0.3562], ["C", "2a", 0.0957, 0.9481, 0.1395], ["C", "2a", 0.1724, 0.6958, 0.3419], ["C", "2a", 0.1745, 0.7667, 0.1271], ["C", "2a", 0.2145, 0.6402, 0.2278], ["C", "2a", 0.2876, 0.1626, 0.7007], ["C", "2a", 0.3046, 0.445, 0.2144], ["C", "2a", 0.3311, 0.2647, 0.809], ["C", "2a", 0.3312, 0.2382, 0.5906], ["C", "2a", 0.4215, 0.4466, 0.8098], ["C", "2a", 0.4234, 0.4115, 0.5953], ["H", "2a", 0.0582, 0.92, 0.4433], ["H", "2a", 0.0641, 0.0478, 0.0624], ["H", "2a", 0.1991, 0.5949, 0.4187], ["H", "2a", 0.2059, 0.723, 0.0386], ["H", "2a", 0.2171, 0.024, 0.7005], ["H", "2a", 0.2944, 0.2116, 0.8941], ["H", "2a", 0.2919, 0.166, 0.503], ["H", "2a", 0.4223, 0.5159, 0.9887], ["H", "2a", 0.4642, 0.4775, 0.5149], ["H", "2a", 0.4595, 0.1439, 0.2978], ["H", "2a", 0.4644, 0.1861, 0.0963], ["O", "2a", 0.0646, 0.7296, 0.6292], ["O", "2a", 0.0683, 0.7933, 0.8222], ["O", "2a", 0.3333, 0.3972, 0.1089], ["O", "2a", 0.3454, 0.3427, 0.3103], ["N", "2a", 0.0303, 0.6873, 0.7314], ["N", "2a", 0.4646, 0.5582, 0.9092], ["N", "2a", 0.4676, 0.5105, 0.7022]], "relaxed_in": "r²SCAN+rVV10", "before_relaxation": {"source": "a measured one from the Crystallography Open Database", "space_group": "P2_1", "cell": {"a": 7.94, "b": 6.772, "c": 11.112, "beta": 99.27}, "sites": [["C", "2a", 0.0609, 0, 0.2545], ["C", "2a", 0.0974, 0.8785, 0.3545], ["C", "2a", 0.0999, 0.9508, 0.1417], ["C", "2a", 0.1766, 0.6986, 0.3401], ["C", "2a", 0.1784, 0.7723, 0.1292], ["C", "2a", 0.2191, 0.6458, 0.2283], ["C", "2a", 0.2853, 0.176, 0.7012], ["C", "2a", 0.3089, 0.4523, 0.214], ["C", "2a", 0.3281, 0.2772, 0.808], ["C", "2a", 0.3311, 0.2479, 0.5932], ["C", "2a", 0.4211, 0.4568, 0.8091], ["C", "2a", 0.4231, 0.4174, 0.5973], ["H", "2a", 0.0699, 0.9155, 0.4295], ["H", "2a", 0.0739, 0.036, 0.0757], ["H", "2a", 0.2012, 0.6132, 0.4061], ["H", "2a", 0.2046, 0.736, 0.0536], ["H", "2a", 0.225, 0.0581, 0.7004], ["H", "2a", 0.2966, 0.229, 0.8796], ["H", "2a", 0.2993, 0.181, 0.52], ["H", "2a", 0.4366, 0.5303, 0.9761], ["H", "2a", 0.4562, 0.4652, 0.5262], ["H", "2a", 0.4729, 0.1246, 0.2967], ["H", "2a", 0.4787, 0.1739, 0.0962], ["O", "2a", 0.0612, 0.7298, 0.6299], ["O", "2a", 0.0654, 0.7944, 0.8212], ["O", "2a", 0.34, 0.4079, 0.1104], ["O", "2a", 0.3478, 0.3481, 0.3088], ["N", "2a", 0.027, 0.6876, 0.7315], ["N", "2a", 0.4648, 0.5665, 0.9079], ["N", "2a", 0.4676, 0.5185, 0.7034]]}}, "measured": ["Measured at 120 K: a = 7.940 Å, b = 6.772 Å, c = 11.112 Å and β = 99.27° (Acta Crystallographica E, 2006; COD 2209069). The relaxed volume is 4.9% smaller. In the measured cell, the relaxed fractional coordinates put every atom but H within 0.07 Å of its measured place, and every H within 0.21 Å. A measured place of H is often rough, above all where it was found with X-rays, which hardly see H and put it too near the atom that it is bonded to."], "notes_on_the_results": {"notes": ["DFT reaches this structure both by itself and after a learned potential has taken the relaxation's first steps. No distortion of lower symmetry was looked for, except any that an order of spins or orbitals brings, so the crystal may be unstable against one.", "The strongest bonds, judged by their lengths, form separate C₇H₄O₄N and C₅H₇N₂ groups, and the shortest contact between those is H–O at 1.62 Å. Between atoms other than H it is O–N at 2.68 Å.", "No moments survive from a start with parallel spins.", "The band gap is indirect, from the zone-boundary point k = (0.5, 0, −0.5) to the zone-boundary point k = (0.5, 0, 0). At their nearest, the two edges' k-points lie 0.29 Å⁻¹ apart. The least direct gap lies at the zone-boundary point k = (0.5, 0, 0). Here k is in the reciprocal axes of the conventional cell.", "In our tests on crystals of molecules, so narrow a gap in r²SCAN+rVV10 was typically 25 to 40% narrower than HSE06's, which may itself be too narrow."]}, "run_times": {"relaxation_and_ground_state": ["The learned potential PET-MAD, first guess at the structure, which DFT may not use (60 atoms): 39 s on 4 vCPUs (AMD EPYC).", "r²SCAN+rVV10 single point, 2 runs (60 atoms, 18 k-points, spin-polarised): 18 to 24 s each on 16 vCPUs (AMD EPYC).", "r²SCAN+rVV10 relaxation, 5 runs (60 atoms): from 13 s (18 k-points, 2 steps) to 44 s (18 k-points, 12 steps) on 16 vCPUs (AMD EPYC), summing to 2.0 min.", "r²SCAN+rVV10 single point with band energies, 2 runs (60 atoms, 18 k-points): 12 s (bands at 21 k-points) and 29 s (bands at 56 k-points) on 16 vCPUs (AMD EPYC).", "Together these used 57 vCPU-minutes."]}}